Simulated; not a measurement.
{"formula": "YOF", "space_group": "R-3m", "property": "barrier to an ion's migration", "of": {"ion": "Y", "charge": 3, "mechanism": "vacancy", "path": "the easiest"}, "method": {"name": "r²SCAN in a supercell, on paths from nudged elastic bands in the learned potential PET-MAD", "program": "The DFT code, with UPET 0.3.1 and ASE 3.30 for the paths"}, "notes": ["The barrier is the least energy, above the lowest form of one isolated vacancy, at which the hops that were found join into an endless path. The energy to make the vacancy, its binding to other defects, and zero-point motion are left out.", "The supercell has 96 atoms and repeats every 10.8 Å, with the crystal's lattice held. The vacancy is made by removing Y³⁺, against a uniform background charge, so no polaron goes with it. A real vacancy may take a lower charge than that.", "The potential's own values and the size corrections come from structures that the learned potential PET-MAD relaxed and DFT didn't. The potential was trained on r²SCAN, and has no notion of charge.", "Each energy has its own size correction, for the strain between the defect and its periodic copies, which the potential finds in a cell of 192 atoms. By a sum over point charges, the charge's interaction with its copies makes the barrier too high by about 1.1 eV divided by the static permittivity, which wasn't calculated.", "Fixed settings of the search for hops, unless a run says otherwise: BFGS relaxes the defect's forms to 0.015 eV/Å or for 150 steps, whichever comes first. A band starts with 5 to 9 images between its ends, and has springs of 1 eV/Å² and the improved tangent. FIRE moves it to 0.3 eV/Å or for 25 steps, and then, with its top image climbing and looser limits for the others, to 0.04 eV/Å or for 80 steps. A band that passes a resting place is split there. A top image that hasn't settled is then moved on its own, by BFGS. A hop is given up if its ends relax to other places, if over 0.12 eV/Å is left on its top image, or if an atom jumps over 2.2 Å between images. In a larger cell BFGS relaxes each form and saddle to 0.01 eV/Å or for 110 steps, with a saddle kept from moving along its band. Any band still running 120 minutes into the search is stopped, and so is any relaxation at 180 minutes.", "Fixed settings of DFT's correction of a hop: it takes up to 10 quasi-Newton steps, which start from the potential's force constants and move no atom over 0.2 Å. They end once the next is predicted to change the energy by under 0.02 eV, or 0.06 after the last that is allowed, and that change is added. A saddle whose first forces reach 0.15 eV/Å (rms) is also tested by a step off it.", "The remaining notes are on the crystal's structure and ground state.", "The gap in r²SCAN is typically 20 to 30% too narrow, by our tests."], "caution": "Some of these results are doubtful; see the notes after them.", "structure": {"cell": {"a": 3.797, "c": 18.904}, "sites": [["Y", "6c", 0, 0, 0.2415], ["O", "6c", 0, 0, 0.1213], ["F", "6c", 0, 0, 0.3695]], "relaxed_in": "r²SCAN", "starting_structure": "a measured one from the Crystallography Open Database"}, "values": {"barrier_eV": 3.24, "path_crosses_the_crystal": "in the ab plane", "hops_calculated_in_DFT": [{"between": "two Y sites", "length_Å": 3.8, "direction": "along a", "saddle_above_the_lowest_form_eV": 3.24}, {"between": "two Y sites", "length_Å": 3.58, "direction": "along ⟨2 −2 1⟩", "saddle_above_the_lowest_form_eV": 3.6}], "neighbours_of_the_moving_ion": {"at_the_limiting_saddle": "3 O at 2.00 to 2.27 Å and 1 F at 2.09 Å", "nearest_other_atom_there": "O at 2.83 Å", "nearest_O_there_had_they_not_moved": "1.62 to 2.37 Å", "nearest_O_when_it_is_on_its_lattice_site": "4 at 2.26 Å"}, "size_correction_in_the_barrier_eV": -0.22, "by_the_learned_potential_alone": {"barrier_eV": 3.17, "energies_along_the_limiting_hop_without_size_correction_eV": [0.0, 0.35, 2.05, 3.38, 3.19, 3.39, 2.16, 0.44, 0.0], "limiting_hop_bows_by_Å": 0.8}}, "ground_state": {"method": "r²SCAN", "program": "dft", "energy_above_hull_meV_per_atom": 0, "magnetic_order": "none"}, "notes_on_the_results": {"notes": ["In the potential, and before any correction for the cell's size, the limiting hop has a resting place on the way, 0.20 eV below the saddle.", "On the potential's vacancy and saddle, r²SCAN found forces of 0.38 eV/Å (rms). Relaxing them in r²SCAN moved atoms by up to 0.10 Å. That took 2 steps for the vacancy and 2 steps for the saddle.", "Joining hops into one network in all three directions takes 3.86 eV, by a calculation that rests partly on structures which only the potential relaxed.", "The potential's own barrier is rough, as any over 3 eV is, since a potential learns few cells that are so squeezed.", "In the supercell the potential has 3.39 eV for the saddle that limits its own easiest path, and on the same structures, with no atom moved, a second potential, PET-OMat, has 3.34 eV.", "The search follows a limited number of forms and hops, and can miss a lower path. Of 5 candidate hops, 3 were followed to a saddle."]}, "run_times": {"this_property": ["The learned potential PET-MAD, relaxations and nudged elastic bands for a vacancy's hops (95 atoms, at least 3 paths, minima and saddles relaxed again with 191 atoms): 8.9 min on 16 vCPUs (AMD EPYC).", "The learned potential PET-MAD, finite-difference Hessian to precondition DFT's steps, 3 runs (95 atoms): 92 s to 1.8 min each on 4 vCPUs (Intel Xeon), summing to 5.0 min.", "r²SCAN single point, 14 runs (95 atoms, 1 k-point, charged cell): 23 to 57 s each on 4 vCPUs, summing to 6.7 min.", "Together these used 3.2 vCPU-hours."]}}